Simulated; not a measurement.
{"property": "binding energies and charge levels of a defect pair", "host": "rock-salt MgO", "formula": "MgO", "space_group": "Fm-3m", "defect": "N on a site of O next to an interstitial H", "symbol": "N_O–H_i", "method": "The defects' values and the gaps are calculated by DFT, and not measured. The main ones are the hybrid HSE06's, with PBE0's and r²SCAN's beside them where those were obtained. The program is the DFT code, a plane-wave PAW code, at 420 eV, with one mean-value k-point in each supercell. In every functional the cell is held at r²SCAN's lattice, and the host's sites and the distances between them are r²SCAN's. At each charge r²SCAN relaxed many starts in the small cell (sites, bonds made or broken, spins and random moves), and the best of those in the main cell. HSE06 then relaxed the best few at the charges that might be stable, with further starts where a carrier might settle on one atom. PBE0, whose gap is wider, relaxed HSE06's lowest states again. Charged cells have Kumagai and Oba's correction (Phys. Rev. B 89, 195205), by our own code, with the static permittivity. Band edges are the perfect crystal's in the same functional, a hybrid's from a coarse mesh plus r²SCAN's change to a fine one, and they aren't shifted to the measured gap. As a check of the size, r²SCAN's lowest structures were relaxed again in the large cell. There is no spin–orbit coupling, dispersion term or vibrational energy. Each run's spin is collinear and fixed. Open shells with no net spin were tried only on dangling bonds in a covalent crystal, or where some moments had turned over by themselves. Holes on separate anions were mostly tried only with parallel spins, so their net spin is undecided.", "known_error": "Against 60 measured levels of pairs, most of them in Si and none a deep one in an oxide, this method's HSE06 missed by 0.09 eV on average and by at most 0.42, so close levels or spins may be in the wrong order, and 14 of the 60 came out metastable or at or beyond a band's edge. Against 18 measured binding energies HSE06 missed by 0.21 eV on average and by at most 0.74, nearly always binding too strongly. Other functionals' values weren't checked against measurements. Levels in wide-gap oxides and nitrides are probably less sure, since they move with the share of exact exchange. The large cell moved about 95% of r²SCAN's levels and bindings by 0.09 eV or less, though it tends to move a layered host's further. Searching 61 defects again, with three times the random moves, found a lower state in HSE06 for 5 of them, by 0.2 to 0.5 eV, and at 7 of 183 stable charges.", "definitions": "The two parts are nearest neighbours of their kinds of site, and an interstitial lies beside its partner or on an atom beside it. A binding energy is the separate parts' energy less the pair's, so it's positive where they attract. At a fixed charge the parts share it in the cheapest way that their counted states allow, which may leave a hole (h⁺) or an electron (e⁻) to the crystal. At a given Fermi level each has its own stable charge, and electrons come and go at that level. A neutral defect is the lowest of its neutral state and its charged ones with their carriers given to the crystal, at the band's edge or self-trapped. Each charge has the lowest sites, shape and spin that were found for it, so a level may join states on unlike sites. Levels are thermodynamic. Stable charges, structures and unlabelled values are HSE06's. A level at or just beyond an edge is of a localised state, and may lie inside the real gap, above all where HSE06's is too narrow. Another functional's values are for the same charges, from its own valence band, and may lie outside its own gap. They're left out where no such state was obtained in it, or its lowest isn't counted. A state isn't counted if a carrier has over 30% of its weight spread on the far half of the atoms, so shallow, hydrogen-like levels are missing, and such a donor or acceptor shows as charged across the gap. Nor is one in which the host breaks down at an extreme charge, by joining its anions with more holes than the parts bring or by further atoms leaving their sites, though most that have a milder charge's shape do count, as do most pairs with v_O at +2. Such states weren't searched in full. A state's energy is its cell's less the perfect cell's, with its electrons exchanged at the valence band's top and no reservoir for its atoms. Its nearest atoms are in Å from its middle. An atom's moment is the spin in its share of the cell, which can be a neighbour's dangling bond's. A small v is a vacancy.", "notes_with_values_in_HSE06_unless_they_name_another_method": ["Some of these results are doubtful; see the notes after them."], "band_gap_eV": {"HSE06": 6.54, "PBE0": 7.28, "r2SCAN": 5.68}, "binding_energies": {"at_fixed_charge": [{"reaction": "N_O(+3) + H_i(+1) → N_O–H_i(+4)", "binding_eV": {"HSE06": -0.6, "PBE0": -0.6, "r2SCAN": -0.63, "r2SCAN_in_the_large_cell": -0.58}}, {"reaction": "N_O(0) + H_i(+1) → N_O–H_i(+1)", "binding_eV": {"HSE06": 0.88, "PBE0": 0.88, "r2SCAN": 1.04, "r2SCAN_in_the_large_cell": 1.04}}, {"reaction": "N_O(-1) + H_i(+1) → N_O–H_i(0)", "binding_eV": {"HSE06": 2.55, "PBE0": 2.56, "r2SCAN": 2.63, "r2SCAN_in_the_large_cell": 2.62}}, {"reaction": "N_O(-1) + H_i(-1) → N_O–H_i(-2)", "binding_eV": {"HSE06": -0.33, "PBE0": -0.33, "r2SCAN": -0.34, "r2SCAN_in_the_large_cell": -0.32}}], "by_fermi_level_in_HSE06": [{"fermi_level": "the valence band's top", "reaction": "N_O(+4) + H_i(+1) + e⁻ → N_O–H_i(+4)", "binding_eV": {"HSE06": -0.81}}, {"fermi_level": "mid-gap", "reaction": "N_O(-1) + H_i(+1) → N_O–H_i(0)", "binding_eV": {"HSE06": 2.55}}, {"fermi_level": "the conduction band's bottom", "reaction": "N_O(-1) + H_i(-1) → N_O–H_i(-2)", "binding_eV": {"HSE06": -0.33}}], "between_neutral_defects_in_HSE06": {"binding_eV": {"HSE06": 5.62}, "with_their_carriers_in_the_crystal": []}}, "stable_charges_in_HSE06": [4, 1, 0, -2], "charge_transition_levels": [{"transition": "(+4/+1)", "above_valence_band_eV": {"HSE06": 0.06, "PBE0": 0.43, "r2SCAN": -0.95, "r2SCAN_in_the_large_cell": -0.9}, "below_conduction_band_in_HSE06_eV": 6.49}, {"transition": "(+1/0)", "above_valence_band_eV": {"HSE06": 0.78, "PBE0": 1.16, "r2SCAN": 0.17, "r2SCAN_in_the_large_cell": 0.18}, "below_conduction_band_in_HSE06_eV": 5.76}, {"transition": "(0/-2)", "above_valence_band_eV": {"HSE06": 6.28, "PBE0": 6.67, "r2SCAN": 5.51, "r2SCAN_in_the_large_cell": 5.5}, "below_conduction_band_in_HSE06_eV": 0.26}], "levels_of_metastable_charges_between": [{"transition": "(+4/+3)", "above_valence_band_eV": {"HSE06": 0.19, "r2SCAN": -0.85}, "below_conduction_band_in_HSE06_eV": 6.35}, {"transition": "(+3/+2)", "above_valence_band_eV": {"HSE06": 0.12}, "below_conduction_band_in_HSE06_eV": 6.42}, {"transition": "(-1/-2)", "above_valence_band_eV": {"HSE06": 4.55, "r2SCAN": 4.18}, "below_conduction_band_in_HSE06_eV": 1.99}], "parts_alone": {"N_O": {"stable_charges_in_HSE06": [4, 3, 1, 0, -1], "charge_transition_levels": [{"transition": "(+4/+3)", "above_valence_band_eV": {"HSE06": 0.21, "PBE0": 0.58, "r2SCAN": -0.62, "r2SCAN_in_the_large_cell": -0.57}, "below_conduction_band_in_HSE06_eV": 6.33}, {"transition": "(+3/+1)", "above_valence_band_eV": {"HSE06": 0.29, "PBE0": 0.66, "r2SCAN": -0.79, "r2SCAN_in_the_large_cell": -0.75}, "below_conduction_band_in_HSE06_eV": 6.25}, {"transition": "(+1/0)", "above_valence_band_eV": {"HSE06": 1.07, "PBE0": 1.45, "r2SCAN": 0.42, "r2SCAN_in_the_large_cell": 0.43}, "below_conduction_band_in_HSE06_eV": 5.47}, {"transition": "(0/-1)", "above_valence_band_eV": {"HSE06": 2.45, "PBE0": 2.84, "r2SCAN": 1.77, "r2SCAN_in_the_large_cell": 1.76}, "below_conduction_band_in_HSE06_eV": 4.1}], "levels_of_metastable_charges_between": [{"transition": "(+3/+2)", "above_valence_band_eV": {"HSE06": 0.45, "PBE0": 0.82, "r2SCAN": -0.57, "r2SCAN_in_the_large_cell": -0.53}, "below_conduction_band_in_HSE06_eV": 6.09}, {"transition": "(+2/+1)", "above_valence_band_eV": {"HSE06": 0.12, "PBE0": 0.5, "r2SCAN": -1.01, "r2SCAN_in_the_large_cell": -0.98}, "below_conduction_band_in_HSE06_eV": 6.42}]}, "H_i": {"stable_charges_in_HSE06": [1, -1], "charge_transition_levels": [{"transition": "(+1/-1)", "above_valence_band_eV": {"HSE06": 4.84, "PBE0": 5.23, "r2SCAN": 4.03, "r2SCAN_in_the_large_cell": 4.02}, "below_conduction_band_in_HSE06_eV": 1.7}], "levels_of_metastable_charges_between": [{"transition": "(+1/0)", "above_valence_band_eV": {"HSE06": 5.52, "r2SCAN": 4.54}, "below_conduction_band_in_HSE06_eV": 1.02}, {"transition": "(0/-1)", "above_valence_band_eV": {"HSE06": 4.17, "r2SCAN": 3.51}, "below_conduction_band_in_HSE06_eV": 2.37}]}}, "states": [{"method": "HSE06", "charge": 6, "stable_for_fermi_levels_eV": null, "net_spin_μB": 0, "structure": "One N lies between the sites, with 3 O at 1.40 to 1.41 Å and 4 Mg at 2.19 to 2.29 Å. One H lies between the sites, with 1 O at 0.97 Å. A 6-fold site of O is empty, 1.72 Å from the N and 3.73 Å from the H. Those two atoms are 5.14 Å apart.", "energy_eV": {"HSE06": 169.562}, "of_which_Kumagai_Oba_correction_eV": 6.285}, {"method": "HSE06", "charge": 5, "stable_for_fermi_levels_eV": null, "net_spin_μB": 1, "structure": "One H lies between the sites, with 1 O at 0.97 Å. One N lies between the sites, with 2 O at 1.35 Å and 4 Mg at 1.98 to 2.48 Å. A 6-fold site of O is empty, 3.88 Å from the H and 1.56 Å from the N. Those two atoms are 3.38 Å apart. Its largest moments, in μB, are 0.54 on N, 0.19 on O and 0.18 on O.", "energy_eV": {"HSE06": 168.969}, "of_which_Kumagai_Oba_correction_eV": 4.488}, {"method": "HSE06", "charge": 4, "stable_for_fermi_levels_eV": [0.0, 0.06], "net_spin_μB": 0, "structure": "One N lies between the sites, with 2 O at 1.48 Å, 1 H at 1.53 Å and 4 Mg at 1.93 to 2.53 Å. One H lies between the sites, with 1 O at 0.99 Å. A 6-fold site of O is empty, 1.41 Å from the N and 2.27 Å from the H. Those two atoms are 1.53 Å apart.", "energy_eV": {"HSE06": 168.594}, "of_which_Kumagai_Oba_correction_eV": 2.934, "nearest_atoms": ["N -0.08 0.08 0.62", "H 0.84 -0.84 -0.19", "O 1.50 -1.50 -0.50", "O -0.57 -1.08 1.39", "O 1.08 0.57 1.39", "Mg -1.04 1.04 1.99", "Mg -0.94 -1.61 -0.58", "Mg 1.60 0.95 -0.58", "Mg 1.50 -1.50 1.78", "Mg -0.75 0.75 -2.72", "Mg -3.05 0.77 -0.42", "Mg -0.77 3.06 -0.42", "Mg 1.38 -1.38 -2.61", "Mg 3.56 -1.38 -0.44", "Mg 1.38 -3.57 -0.44", "O -0.73 -1.31 -2.49", "O 1.31 0.74 -2.49", "O -2.79 0.75 -2.46", "O -0.73 2.80 -2.47", "O -2.80 2.81 -0.41", "O -2.86 -1.30 -0.42"], "next_state_found": {"method": "HSE06", "higher_by_eV": {"HSE06": 0.08}, "net_spin_μB": 0, "structure": "One H lies between the sites, with 1 O at 0.97 Å. One N lies between the sites, with 2 O at 1.49 Å and 4 Mg at 1.90 to 2.49 Å. A 6-fold site of O is empty, 3.99 Å from the H and 1.43 Å from the N. Those two atoms are 3.50 Å apart."}}, {"method": "HSE06", "charge": 3, "stable_for_fermi_levels_eV": null, "net_spin_μB": 1, "structure": "One N lies 0.91 Å from a 6-fold site of O, with 1 O at 1.43 Å, 1 H at 1.64 Å and 3 Mg at 2.00 to 2.37 Å. One H lies between the sites, with 1 O at 0.98 Å. Those two atoms are 1.64 Å apart. Of the host's other atoms, these have drawn apart: O–Mg from 2.10 to 2.74 Å and O–Mg from 2.10 to 2.81 Å. Its largest moments, in μB, are 0.67 on N and 0.14 on O.", "energy_eV": {"HSE06": 168.785}, "of_which_Kumagai_Oba_correction_eV": 1.655}, {"method": "HSE06", "charge": 2, "stable_for_fermi_levels_eV": null, "net_spin_μB": 2, "structure": "One H lies between the sites, with 1 O at 0.97 Å. One N lies on a 6-fold site of O, with 1 H at 1.85 Å, 6 Mg at 2.22 to 2.35 Å and 5 O at 2.82 to 2.84 Å. Those two atoms are 1.85 Å apart. Its largest moments, in μB, are 1.50 on N.", "energy_eV": {"HSE06": 168.903}, "of_which_Kumagai_Oba_correction_eV": 0.768}, {"method": "HSE06", "charge": 1, "stable_for_fermi_levels_eV": [0.06, 0.78], "net_spin_μB": 1, "structure": "One H lies between the sites, with 1 N at 1.02 Å, 3 Mg at 1.89 to 1.94 Å and 3 O at 2.15 to 2.23 Å. One N lies on a 6-fold site of O, with 1 H at 1.02 Å and 6 Mg at 2.18 to 2.30 Å. Those two atoms are 1.02 Å apart. Its largest moments, in μB, are 0.69 on N.", "energy_eV": {"HSE06": 168.761}, "of_which_Kumagai_Oba_correction_eV": 0.201, "nearest_atoms": ["H 0.30 -0.29 0.29", "N -0.30 0.29 -0.29", "Mg 1.96 0.36 -0.36", "Mg -0.38 0.30 2.01", "Mg -0.38 -2.00 -0.30", "O 1.75 0.29 1.78", "O 1.75 -1.78 -0.29", "Mg -2.48 0.28 -0.28", "Mg -0.30 0.32 -2.49", "Mg -0.30 2.49 -0.32", "O -0.33 -1.80 1.80", "Mg 1.78 -1.81 1.81", "O -0.32 -1.78 -2.36", "O -0.32 2.36 1.78"], "next_state_found": {"method": "HSE06", "higher_by_eV": {"HSE06": 0.58}, "net_spin_μB": 1, "structure": "One H lies between the sites, with 1 O at 1.00 Å. One N lies on a 6-fold site of O, with 1 H at 1.80 Å and 6 Mg at 2.13 to 2.27 Å. Those two atoms are 1.80 Å apart. Its largest moments, in μB, are 0.78 on N."}}, {"method": "HSE06", "charge": 0, "stable_for_fermi_levels_eV": [0.78, 6.28], "net_spin_μB": 0, "structure": "One H lies between the sites, with 1 N at 1.01 Å, 3 Mg at 1.86 Å and 3 O at 2.23 Å. One N lies on a 6-fold site of O, with 1 H at 1.01 Å and 6 Mg at 2.11 to 2.21 Å. Those two atoms are 1.01 Å apart.", "energy_eV": {"HSE06": 169.541}, "of_which_Kumagai_Oba_correction_eV": 0, "nearest_atoms": ["H 0.29 -0.29 0.29", "N -0.29 0.29 -0.29", "Mg -0.35 0.35 1.91", "Mg -0.35 -1.91 -0.35", "Mg 1.91 0.35 -0.35", "Mg -2.40 0.28 -0.28", "Mg -0.28 0.28 -2.40", "Mg -0.28 2.40 -0.28", "O 1.81 0.30 1.81", "O -0.30 -1.81 1.81", "O 1.81 -1.81 -0.30", "Mg 1.80 -1.80 1.80"]}, {"method": "HSE06", "charge": -1, "stable_for_fermi_levels_eV": null, "net_spin_μB": 1, "structure": "One H lies between the sites, with 4 Mg at 1.85 to 1.88 Å and 4 O at 1.91 to 1.98 Å. One N lies on a 6-fold site of O, with 6 Mg at 2.03 to 2.06 Å. Those two atoms are 3.43 Å apart. Its largest moments, in μB, are 0.50 on H, 0.12 on O, 0.12 on O and 0.11 on O.", "energy_eV": {"HSE06": 177.564}, "of_which_Kumagai_Oba_correction_eV": 0.169}, {"method": "HSE06", "charge": -2, "stable_for_fermi_levels_eV": [6.28, 6.54], "net_spin_μB": 0, "structure": "One H lies between the sites, with 4 Mg at 1.77 to 1.78 Å and 4 O at 2.09 to 2.12 Å. One N lies on a 6-fold site of O, with 6 Mg at 2.05 to 2.07 Å. Those two atoms are 3.41 Å apart.", "energy_eV": {"HSE06": 182.11}, "of_which_Kumagai_Oba_correction_eV": 0.702, "nearest_atoms": ["H -0.51 -0.51 1.55", "N 0.51 0.51 -1.55", "Mg 0.51 0.50 0.51", "Mg -1.55 -1.55 0.56", "Mg -1.56 0.49 2.58", "Mg 0.49 -1.55 2.58", "Mg 0.51 0.51 -3.60", "Mg 0.50 2.56 -1.54", "Mg 2.56 0.51 -1.54", "Mg 0.53 -1.56 -1.56", "Mg -1.56 0.53 -1.55", "O 0.68 -1.80 0.43", "O -1.81 0.68 0.43", "O 0.67 0.67 2.82", "O -1.73 -1.73 2.78"]}], "search": {"charges_tried": [-4, -3, -2, -1, 0, 1, 2, 3, 4, 5, 6], "r2SCAN_relaxations_in_the_small_cell": 572, "r2SCAN_relaxations_in_the_main_cell": 59, "HSE06_relaxations": 30}, "host_crystal": {"lattice": "relaxed in r²SCAN", "primitive_cell_Å": ["2.1022 -2.1022 0.0000", "-2.1022 0.0000 -2.1022", "2.1022 2.1022 0.0000"], "atoms_Å": ["Mg 0.0000 0.0000 0.0000", "O 2.1022 0.0000 0.0000"], "static_permittivity_in_r2SCAN_xx_yy_zz": [9.8, 9.8, 9.8], "supercells": {"small": {"atoms": 78, "nearest_image_Å": 9.9}, "main": {"atoms": 160, "nearest_image_Å": 12.6, "matrix": [[1, 4, 5], [-1, -2, 3], [3, -2, -1]], "k_point": [0.23, -0.23, -0.25]}, "large": {"atoms": 350, "nearest_image_Å": 16}}}, "notes_on_the_results": {"notes_with_values_in_HSE06_unless_they_name_another_method": ["N_O–H_i(+4) has a charge correction of 2.9 eV, so its energy is less sure.", "N_O(+4) has a charge correction of 2.9 eV, so its energy is less sure."]}, "run_times": ["search of many r²SCAN relaxations, four at a time, in the small cell, 14 runs (78 to 79 atoms): 438 to 1,469 s each on 16 vCPUs (AMD EPYC).", "r²SCAN relaxation, in the main cell, 60 runs: 43 to 385 s each on 8 vCPUs (AMD EPYC, Intel Xeon).", "HSE06 band edges, in the primitive cell (2 atoms): 10 s on 32 vCPUs (AMD EPYC).", "r²SCAN band edges, in the primitive cell, 2 runs (2 atoms): 6 to 21 s each on 32 vCPUs (AMD EPYC).", "HSE06 relaxation, in the main cell, 31 runs: 5 to 21 s each on one H100.", "r²SCAN relaxation, in the large cell, 5 runs: 5 to 10 s each on one H100.", "PBE0 relaxation, in the main cell, 5 runs: 5 to 9 s each on one H100.", "PBE0 band edges, in the primitive cell (2 atoms): 7 s on 32 vCPUs (AMD EPYC)."]}